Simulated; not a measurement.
{"formula": "TiTaO4", "space_group": "Pc", "property": "Bader charges", "method": {"name": "r²SCAN+U (U = 1.4 eV on Ti), with Bader's analysis of the density", "program": "our DFT code", "known_error": "In our tests on over 100 crystals, our DFT code's and VASP's mean charges of an element differed by 0.01 e in the median, and by about 0.3 e at most, in perchlorates, where our DFT code's match a calculation with all the electrons."}, "notes": ["A Bader charge is not an oxidation state: in a salt it's usually smaller, and in an alloy it also counts how the atoms share the space.", "Our own script averages the atoms' charges, and gives any maximum of the density on a bond between two like atoms of a non-metal or metalloid to those atoms.", "The values leave out spin–orbit coupling.", "The remaining notes are on the crystal's structure and ground state.", "r²SCAN+U can choose the wrong magnetic order, or give one to a crystal that really has none.", "A U can give moments to a compound with one d electron that really has none, as it does the metal SrVO₃, and VO₂, whose ions really pair.", "With a U, an order of the d orbitals can distort a crystal far more than it really does."], "caution": "The crystal's structure or ground state is in some doubt; see the notes after the results.", "values": {"mean_charges_e": {"Ti": 2.12, "Ta": 3.02, "O": -1.28}, "mean_basin_volumes_Å3": {"Ti": 8.2, "Ta": 9.1, "O": 12.6}}, "structure": {"cell": {"a": 4.717, "b": 5.646, "c": 5.087, "beta": 90.26}, "sites": [["Ti", "2a", 0, 0.1607, 0], ["Ta", "2a", 0.4985, 0.3247, 0.4963], ["O", "2a", 0.228, 0.1251, 0.6562], ["O", "2a", 0.2728, 0.3814, 0.1671], ["O", "2a", 0.7132, 0.3904, 0.8193], ["O", "2a", 0.7605, 0.111, 0.3436]], "relaxed_in": "r²SCAN+U (U = 1.4 eV on Ti)", "starting_structure": "a calculated one from the Open Quantum Materials Database"}, "ground_state": {"method": "r²SCAN+U", "program": "our DFT code", "energy_above_hull_meV_per_atom": 0, "magnetic_order": "ferromagnetic", "kind_of_order_is_decided_in_this_method": false}, "notes_on_the_results": {"notes": ["The remaining notes are on the crystal's structure and ground state.", "The crystal's relaxation began in space group P2/c with 12 atoms in the primitive cell, and didn't keep that symmetry.", "The magnetic order is undecided, since the lowest states are too close to rank with confidence.", "The gap depends on the order: in r²SCAN+U and on the same k-points, another state, with opposed spins and no net moment, has a gap that is 0.20 eV wider."]}, "run_times": {"this_property": ["Our DFT code, r²SCAN+U single point with Bader charges (12 atoms, 360 k-points, spin-polarised): 40 s on 16 vCPUs (AMD EPYC)."]}}